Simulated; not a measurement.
{"formula": "Fe2HfSb", "space_group": "P6_3/mmc", "property": "magnetocrystalline anisotropy and orbital moments", "method": {"name": "r²SCAN with spin–orbit coupling, in the projected form, by second variation, summed by tetrahedra, without the spins' canting", "program": "dft", "known_error": "On 20 ferromagnetic metals in our tests, given their measured structures and orders, it had the measured easy direction for 16 and the anisotropy constant within a factor of two for 10, but another order can reverse its sign. r²SCAN has no unique form for spins that can tilt. On 60 random magnets with small cells, in the DFT code but with smearing, older PAW data and coarser k-meshes, the spin–orbit part in its multicollinear form, which we trust less, differed from the projected form's by a median of 21%, and had the other sign for 6."}, "notes": ["With so heavy an element, second variation can be a third off a self-consistent result.", "The anisotropy is for 0 K, and includes the dipolar energy. We haven't tested the orbital moments against measurements.", "The remaining notes are on the crystal's structure and ground state.", "r²SCAN puts the magnetic metals Cr, Fe and Co too low in energy beside many of their compounds, so one that has been made can seem unstable, most of all where that element is among its competing phases.", "r²SCAN can give a metal moments that are too large, or that the real one lacks, and can choose the wrong order."], "structure": {"cell": {"a": 4.3, "c": 8.152}, "sites": [["Fe", "4f", "1/3", "2/3", 0.6035], ["Hf", "2c", "1/3", "2/3", 0.25], ["Sb", "2a", 0, 0, 0]], "relaxed_in": "r²SCAN", "starting_structure": "a calculated one from the Alexandria database"}, "values": {"anisotropy_constant_MJ_per_m3": 0.1, "anisotropy_energy_meV_per_magnetic_atom": 0.021, "easy_axis": "[120]", "hard_axis": "a", "direction_is_clear_of_the_k_point_error": true, "orbital_moments_μB": {"spins along [120]": {"Fe": 0.076, "Hf": -0.031}, "spins along c": {"Fe": 0.073, "Hf": -0.007}}}, "ground_state": {"method": "r²SCAN", "program": "dft", "energy_above_hull_meV_per_atom": 193, "magnetic_order": "antiferromagnetic"}, "notes_on_the_results": {"notes": ["In the calculated order, spins are parallel out to 2.39 Å, and opposed in 1/3 of the Fe–Fe pairs at 3.00 Å and in 2/3 at 4.30 Å. The real crystal's pattern can be another.", "Spin–orbit coupling is added to the collinear state by second variation. In r²SCAN the spin moments within atomic spheres are Fe ±2.18, Hf ±0.16 μB.", "The easiest direction is [120]. Spins along c cost 0.021 meV per magnetic atom more, and along a, the hardest, 0.677. The barrier between the first two is K = 0.105 MJ/m³, to within about 0.024 from the k-points and how they are summed. The order has less symmetry than the crystal, and this is for the domain whose spins are reversed by the shortest step along [110] and kept by that along a.", "In meV per magnetic atom, the energy along c less that along [120] is made of +0.067 from spin–orbit coupling in second variation with smearing, +0.004 from removing the smearing and −0.049 from the dipolar fields between the atoms (without a sample's shape). Half the change in each element's spin–orbit energy is Fe +0.052, Hf +0.017, Sb −0.015. That splits what two elements cause together equally between them, and would add up to the first part if second order were exact.", "Orbital moments are means over a site's atoms, projected on orthogonalised (Löwdin) atomic orbitals, in second variation, and positive where parallel to the atom's spin.", "The dipolar part is summed over the spin density of the run without spin–orbit coupling. It leaves out each atom's field on itself, taking an atom to be all the points that lie nearest to it.", "In its projected form, r²SCAN sees the spin density only along the direction that is being tested, so a tilt of the spins away from that direction has no exchange field. Symmetry lets the spins cant when they lie along some of these directions. The projected form leaves out the energy of that canting, which can exceed the whole anisotropy, and reverse its sign.", "The finest k-mesh has 6,075 points. The directions' energies are summed on it by tetrahedra, which have no smearing but converge more slowly with the k-mesh. The density, the spin and orbital moments and the elements' shares have a Gaussian smearing of 0.1 eV. The PAW data and the cutoff, of 561 eV, are the defaults of the DFT code."]}, "run_times": {"this_property": ["r²SCAN single point (16 atoms, 225 k-points, spin-polarised): 36 s on 8 vCPUs (Intel Xeon).", "NumPy and SciPy, dipolar sum over the spin density: 4 s on 8 vCPUs (Intel Xeon).", "r²SCAN single point with force-theorem magnetic anisotropy, continued from the converged state, 2 runs (16 atoms, 225 k-points, spin-polarised): 8.6 min (1,800-point k-mesh for the non-self-consistent bands) and 22 min (6,075-point k-mesh for the non-self-consistent bands) on 8 vCPUs (Intel Xeon).", "Together these used 4.1 vCPU-hours."]}}